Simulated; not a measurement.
{"formula": "MnNiRuGa", "space_group": "F-43m", "property": "magnetic ground state among collinear orders", "method": {"name": "r²SCAN", "program": "dft", "known_error": "On metals of V to Ni other than oxides and halides in our tests, it told rightly whether a magnet has a net moment or is an antiferromagnet in 82 of 96, made strong magnets' net moments 14% too large on average, and gave moments to 13 of 22 that have no magnetic order. Its competing phases and elements may have used any of our builds. Put on one zero, their energies agreed within 0.13 meV per atom in nine of ten, but about one magnetic run in fifty ended in another state."}, "notes": ["The moments are spins alone, and a site's is that within a sphere whose radius is about 0.4 of its atom's shortest bond.", "The polarisation is averaged over about 0.1 eV.", "Moments that are too large can reverse the polarisation's sign, as they do in iron.", "In our tests r²SCAN made most magnetic metals' net moments too large, a few by over half. A weak moment can be several times too large, and even a large one may not be real."], "caution": "Some of these results are doubtful; see the notes after them.", "structure": {"cell": {"a": 5.889}, "sites": [["Mn", "4a", 0, 0, 0], ["Ni", "4c", 0.25, 0.25, 0.25], ["Ru", "4d", 0.75, 0.75, 0.75], ["Ga", "4b", 0.5, 0.5, 0.5]], "relaxed_in": "r²SCAN", "starting_structure": "a calculated one from the Alexandria database"}, "values": {"magnetic_order": "ferromagnetic", "kind_of_order_is_decided_in_this_method": true, "net_moment_μB_per_formula_unit": 4.12, "magnetisation_T": 0.94, "site_moments_μB": {"Mn": 3.46, "Ni": 0.62, "Ru": 0.15}, "spin_polarisation_at_fermi_level_percent": 63, "list_of_orders": [{"order": "parallel spins", "energy_meV_per_magnetic_atom": 0}, {"order": "spins opposed in 1/4 of the Mn–Mn pairs at 4.16 Å and half at 5.89 Å", "energy_meV_per_magnetic_atom": 22}, {"order": "spins opposed in half of the Mn–Mn pairs at 4.16 Å and all at 5.89 Å", "energy_meV_per_magnetic_atom": 37}, {"order": "spins opposed in 2/3 of the Mn–Mn pairs at 4.16 Å and 1/3 at 5.89 Å", "energy_meV_per_magnetic_atom": 52}]}, "ground_state": {"method": "r²SCAN", "program": "dft", "energy_above_hull_meV_per_atom": 22}, "notes_on_the_results": {"notes": ["By their coarse meshes of k-points, the list's energies can be several meV off.", "This is the lowest state found from six collinear starts. The list's distances and energies, per Mn or Ni atom, are from rougher runs with fewer k-points, on the structure relaxed from parallel spins. With the two compared states relaxed and with the full k-points, the best other state of short period (spins opposed in half of the pairs at 4.16 Å and all at 5.89 Å) lies 33 meV per Mn or Ni atom higher. An order that turns over less often, as with two layers up and two down, or unevenly, as with one spin in four, lies closer to parallel spins, at +17.2 meV per Mn or Ni atom with the full k-points, but isn't counted as the best other state. The list leaves out further states, from +55 up.", "It isn't a half-metal: the majority spin has a gap of 0.07 eV, but the Fermi level lies 0.08 eV above it."]}}